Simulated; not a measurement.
{"formula": "Mg2In4Ga", "space_group": "P1", "property": "plasma frequency and Fermi velocity", "method": {"name": "r²SCAN", "program": "The DFT code and BoltzTraP2 26.3.1", "known_error": "In our tests on 28 metals, its plasma frequencies missed the measured ones by 13% in the median and were mostly too high, most of all in the magnets Fe and FeSn, at 1.7 and 2.6 times the measured."}, "notes": ["BoltzTraP2 interpolated the bands from 15962 irreducible k-points. The sums over the Fermi surface are at 300 K, without spin–orbit coupling. The plasma frequency is Drude's, unscreened. All electrons are taken to have one mean free path λ, which isn't calculated. Correlations that make electrons heavier are left out."], "values": {"plasma_frequency_eV": 6.18, "rms_fermi_velocity_1e5_m_per_s": 9.45, "resistivity_times_mean_free_path_1e-16_ohm_m2": 12.9, "lowest_plasma_frequency_eV": 5.75, "highest_plasma_frequency_eV": 6.45, "resistivity_times_mean_free_path_along_best_axis_1e-16_ohm_m2": 12.2, "resistivity_times_mean_free_path_along_worst_axis_1e-16_ohm_m2": 14.2}, "structure": {"cell": {"a": 6.449, "b": 7.147, "c": 7.675, "alpha": 70.56, "beta": 89.58, "gamma": 76.71}, "sites": [["Mg", "1a", 0, 0, 0], ["Mg", "1a", 0.0821, 0.6991, 0.4406], ["Mg", "1a", 0.2211, 0.1408, 0.295], ["Mg", "1a", 0.577, 0.7043, 0.4399], ["In", "1a", 0.2885, 0.8383, 0.717], ["In", "1a", 0.3657, 0.564, 0.1407], ["In", "1a", 0.4357, 0.2921, 0.58], ["In", "1a", 0.4913, 1.0081, 0.0029], ["In", "1a", 0.7349, 0.1163, 0.2994], ["In", "1a", 0.7945, 0.8241, 0.7336], ["In", "1a", 0.8646, 0.5635, 0.1562], ["In", "1a", 0.935, 0.2869, 0.5881], ["Ga", "1a", 0.142, 0.4066, 0.8805], ["Ga", "1a", 0.6602, 0.41, 0.8719]], "relaxed_in": "r²SCAN", "starting_structure": "a calculated one from the Alexandria database"}, "ground_state": {"method": "r²SCAN", "program": "dft", "energy_above_hull_meV_per_atom": 72, "magnetic_order": "none"}, "notes_on_the_results": {"notes": ["The plasma frequency is 6.45 eV at 15° from c, 6.32 at 15° from a and 5.75 at 3° from the normal to the ac plane, with a root mean square of 6.18. On their own k-mesh, these sums have 0.38 states per eV and atom at the Fermi level.", "The resistivity times λ is 12.2 × 10⁻¹⁶ Ω m² at 7° from c, 12.6 at 5° from a and 14.2 at 8° from the normal to the ac plane, with a harmonic mean of 12.9."]}, "run_times": {"this_property": ["r²SCAN single point with band energies, 23 runs (14 atoms, 144 k-points): from 40 s (bands at 123 k-points) to 3.8 min (bands at 1,774 k-points) on 16 vCPUs (AMD EPYC), summing to 48 min.", "BoltzTraP2, band interpolation and Boltzmann transport, 4 runs (14 atoms): from 11 s (8 bands, 123 irreducible k-points) to 62 s (9 bands, 2,619 irreducible k-points) on 4 vCPUs (AMD EPYC), summing to 1.7 min.", "BoltzTraP2, band interpolation and Boltzmann transport, 2 runs (14 atoms, 9 bands): 2.5 min (7,591 irreducible k-points) and 25 min (15,962 irreducible k-points) on 32 vCPUs (AMD EPYC).", "Together these used 27 vCPU-hours."]}}